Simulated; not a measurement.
{"fragment": "SiF2N(CH3)2", "formula": "SiC2H6NF2", "face": "δ-Ni₂Si(100)", "about": "Part of a network of reactions for the thermal atomic layer deposition of Ni2Si on itself. The slab was cut from the crystal at rev-vdW-DF2's lattice (a = 5.016, b = 3.715, c = 7.040 Å), and is 6.9 Å thick, with its lowest 44% of atoms held and Ni outermost. In rev-vdW-DF2 it had the lowest surface energy, by only 1 to 3%, of 57 endings of 9 low-index faces that aren't polar, each in its smallest cell, at chemical potentials midway between those of the film's equilibria with its two neighbouring solids. In rev-vdW-DF2's tests of this slab with Cl, CO and an adatom, a finer k-mesh than the energies' moved an energy of adsorption by up to 0.007 eV (0.5%), a wider cell (where the site was the same) by 0.009 eV (0.7%), and more held layers by 0.07 eV (5.0%), where the percentages are of those energies' mean size. The film is taken to be this form of the crystal, though it may grow in another, or be amorphous.", "method": "Plane-wave PAW DFT. rev-vdW-DF2 made the structures and vibrations, from starts that learned potentials proposed, and r²SCAN+rVV10, optB88-vdW and RPBE are single points on those structures. optB88-vdW is close kin to rev-vdW-DF2, so their agreement shows little, and RPBE has no dispersion, so it binds large fragments too weakly. A star marks what is adsorbed. Each fragment is alone in its cell on a clean face, where a film that grows is crowded and rough. Energies are electronic, with no zero-point energy unless they say so. The slab is Ni48Si24, with its lowest 32 atoms held, in a cell of 1.05 nm² by 25 Å, with a dipole correction. Its k-mesh is 2×2 shifted for structures and 3×3 for energies, which are extrapolated from a Gaussian smearing of 0.2 eV. Each energy had a search for lower electronic states. rev-vdW-DF2's also tested for a magnet, and the other methods have spin only where it found one. Free molecules and solids were relaxed in rev-vdW-DF2 too, in cells and meshes of their own, and each method has one cutoff for them and the slab. Atoms count as bonded within 1.22 times the sum of their covalent radii plus 0.1 Å, and hollows of different stacking aren't told apart. Wavenumbers are with the slab held still, so by the reduced mass the stretch of a bond to one of its atoms is too low, by up to about half where that atom is much the lighter.", "search": "The learned potential PET-MAD relaxed 112 starts, which were made by docking it at random sites. It then tried 96 changes to the lowest. Another learned potential relaxed 144 more starts. DFT relaxed 5 of the proposed structures.", "known_errors": ["Against 9 binding energies of H, O and small molecules on Ru, Rh and Ir, derived from measurements, the mean absolute error was 0.33 eV (29% of the mean size) in rev-vdW-DF2, 0.49 (43%) in r²SCAN+rVV10, 0.33 (29%) in optB88-vdW and 0.29 (25%) in RPBE. In rev-vdW-DF2, all of them were too strong. RPBE's error is mostly that of NH₃ and two alkanes, which it binds too weakly or not at all. In rev-vdW-DF2, 7 differences between them of over 0.2 eV (0.61 on average) were 25% off, and 100% had the right sign. So rev-vdW-DF2 missed our pass mark (0.2 eV and 25%, with differences under 50% off and 85% right in sign). Trends between faces are barely tested. No measured case had a halogen, a precursor or a large ligand, or was on Mo or a compound.", "A random 75 early fragments were searched again, about three times as hard and from another seed. In rev-vdW-DF2 that found a state over 0.1 eV lower (3% of a mean formation energy) in 6 of them, by at most 0.8 eV. The larger ones among them had had about 50 to 65 starts on PET-MAD, where later ones have 112."], "formation_energy_eV": {"reaction": "2 CH4(g) + NH3(g) + SiH4(g) + 2 HF(g) → SiF2N(CH3)2* + 5.5 H2(g)", "rev-vdW-DF2": -2.98, "r²SCAN+rVV10": -3.16, "optB88-vdW": -3.13, "RPBE": -1.2, "range": "1.96 eV, 75% of their mean size (0.18 eV without RPBE)", "signs": "agree"}, "in_rev-vdW-DF2": {"bonded": "N to 1 Ni; Si to 2 Ni", "bonds_to_the_slab_Å": {"N5–Ni(s)": [2.02], "Si10–Ni(s)": [2.21, 2.58]}, "own_bonds_Å": {"C1–N5": 1.48, "N5–C6": 1.48, "N5–Si10": 1.82, "Si10–F11": 1.62, "Si10–F12": 1.62}, "bader_charge_e": 0.08, "bader_charges_e": {"C1": 0.31, "N5": -1.34, "C6": 0.31, "Si10": 2.41, "F11": -0.86, "F12": -0.86}, "work_function_eV": {"clean": 4.95, "with_it": 4.71}, "d_band_centre_of_the_bonded_atoms_when_clean_eV": -1.48, "largest_move_of_a_slab_atom_Å": 0.18, "wavenumbers_cm-1": "37 51 60 147 160 182 184 192 236 252 282 329 334 391 485 579 790 844 910 1018 1081 1113 1136 1221 1389 1413 1415 1431 1432 1449 2910 2912 2980 2983 3002 3002", "poses_and_their_eV_above_it_on_the_structures_mesh": [["N to 1 Ni; Si to 2 Ni", 0.0], ["N to 1 Ni; Si to 1 Ni", 0.01], ["N to 1 Ni; Si to 1 Ni", 0.07]], "structure_Å": "C1 0.00 0.00 2.75; H2 0.18 0.21 3.82; H3 -0.38 0.92 2.28; H4 -0.77 -0.78 2.66; N5 1.25 -0.45 2.10; C6 1.76 -1.67 2.76; H7 1.02 -2.48 2.66; H8 1.96 -1.48 3.82; H9 2.70 -1.99 2.28; Si10 2.46 0.84 1.66; F11 1.93 2.14 2.46; F12 3.79 0.38 2.46; Ni(s) 1.05 -0.66 0.10; Ni(s) 2.77 1.16 -0.51"}, "run_times": ["a search for a fragment's poses with the learned potential PET-MAD (84 atoms): 648 s on 16 vCPUs (AMD EPYC).", "relaxations with a learned potential, and not DFT (84 atoms): 35 s on one shared H100.", "rev-vdW-DF2 relaxation of a slab, 6 runs (72 to 84 atoms): 23 to 771 s each on 16 vCPUs (AMD EPYC, Intel Xeon).", "rev-vdW-DF2 single point on a slab, with a search for lower electronic states, 4 runs (72 to 84 atoms): 17 to 848 s each on 16 vCPUs (AMD EPYC, Intel Xeon).", "r²SCAN+rVV10 single point on a slab, with a search for lower electronic states, 2 runs (72 to 84 atoms): 100 to 215 s each on 16 vCPUs (AMD EPYC, Intel Xeon).", "optB88-vdW single point on a slab, with a search for lower electronic states, 2 runs (72 to 84 atoms): 37 to 124 s each on 16 vCPUs (AMD EPYC, Intel Xeon).", "RPBE single point on a slab, with a search for lower electronic states, 2 runs (72 to 84 atoms): 30 to 54 s each on 16 vCPUs (AMD EPYC, Intel Xeon).", "rev-vdW-DF2 force constants of an adsorbate by finite differences in the DFT code, 2 runs (84 atoms): 724 to 866 s each on 16 vCPUs (Intel Xeon)."]}